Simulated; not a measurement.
{"reaction": "[Mo(H₂O)₆]³⁺ + C₅H₇O₂⁻ ⇌ [Mo(C₅H₇O₂)(H₂O)₄]²⁺ + 2 H₂O", "what": "Binding of C₅H₇O₂⁻, to give Mo(III) with 1 × acetylacetonate, at a net charge of +2", "ligand": {"name": "acetylacetonate", "as_a_neutral_molecule": "C₅H₈O₂", "SMILES_without_its_movable_protons,_and_with_its_donors_numbered": "CC(=[O:1])[CH-:3]C(C)=[O:2]"}, "about": "An equilibrium in water at 25 °C and infinite dilution, of the sort that decides what wet etches, cleans and polishes dissolve and keep in solution. A complex here has one central atom, and is given in its lowest form found, with whatever number of bound waters that has. Ions and ligands are crossed to fill series, so many of these species would really precipitate, polymerise or react further, or form too slowly to be seen, and none of that is considered.", "series": ["Binding of C₅H₇O₂⁻, to give M(III) with 1 × acetylacetonate, at a net charge of +2", "Binding of L, with a charge of −1, to give Mo(III) with 1 × L, at a net charge of +2", "Binding of C₅H₇O₂⁻, to give Mo(III) with n × acetylacetonate, at a net charge of +3 − n"], "method": {"solvent": "There are two models of the water, both inside a continuum. The fuller one gives each solute 12 explicit outer waters, beyond any that are bound to its centre. The other has no outer waters. The continuum has no hydrogen bonds, and hydrates small or highly charged ions too weakly, so without outer waters a reaction that neutralises charge is often too favourable by many powers of ten.", "structures": "The learned potential OrbMol-v2, with a cheap continuum and corrections from DFT, searched the number of bound waters, the donors, the protons' places, the shape and the conformation. The lowest forms were then relaxed in B3LYP-D4 by PySCF, in C-PCM water with SMD's radii, with def2-SVP on H to F, def2-TZVP on heavier atoms (less the main groups' f functions), and diffuse functions on N, chalcogens and halogens. They were ranked by their free energy in ωB97M-V, the main method, less 8 kJ/mol for each bound water, which is our estimate of its gain from outer waters. The lowest was given outer waters, as were any close second and any likely form with one or two more bound waters, which may last only among outer ones. The lowest of those was then taken, by that method and the potential's vibrations, or by DFT's own where those were in doubt. It's used in every method. The model with no outer waters uses the form from which that cluster was begun, which needn't be its own lowest. Except under its clusters, a species is described below as it is with no outer waters.", "outer_waters": "The learned potential searched about 250 arrangements of the outer waters on that form, and B3LYP-D4 relaxed the whole of the likeliest cluster in which the solute keeps its protons and ligands. Its vibrations are from one-sided differences of DFT's forces, less the potential's estimate of their anharmonic error. A solute X has the chemical potential of X(H₂O)₁₂, less that of (H₂O)₁₂ at a twelfth of the liquid's concentration. One minimum so stands for the liquid's many arrangements. Bound waters may come off as it relaxes, which leaves more than 12 outer ones, and those further ones are subtracted at water's own chemical potential. The solute's conformation isn't searched again among the waters, so it may keep an inner hydrogen bond that they would really open. A free ligand, or an ion with only water's ligands, usually has the mean of two or three independent searches. Any CCSD(T) value with outer waters is ωB97M-V's, plus what CCSD(T) changes in the reaction without them, in which each proton is for this counted as H₃O⁺ less H₂O. There is none if a species has another form among the waters.", "free_energies": "All methods share the terms for nuclear motion: a rigid rotor with B3LYP-D4's unscaled harmonic vibrations, from differences of its forces, with Grimme's free-rotor entropy for modes under about 100 cm⁻¹. Small imaginary wavenumbers, which waters' nearly free turns often give, count as real. The terms include the spin's multiplicity and the symmetry number, which for a complex and its clusters is that of its donors on the nearest ideal polyhedron, halved if it's chiral and its ligand isn't. A linear complex has the whole molecule's, if that is larger. Other forms, conformers and orbital degeneracy aren't counted. Solutes are at 1 mol/L, and water is the pure liquid.", "stand_ins": "So it searched again, with a closed-shell element standing in for the centre, for the outer waters of [Mo(H₂O)₆]³⁺, and for the outer waters of [Mo(C₅H₇O₂)(H₂O)₄]²⁺. DFT relaxed both results with the real element, and the second was taken if it was clearly lower or a new form.", "energies": "Final energies are single points by PySCF, in the def2-TZVPD basis with density fitting, in SMD's continuum of water at 25 °C, with SMD18's radii for Br and I and at least 2 Å for each metal. Elements past Kr have def2's scalar-relativistic core potentials, and there is no other relativity, no spin–orbit coupling and no counterpoise correction. The second continuum is C-PCM, with 1.2 times the van der Waals radii (1.32 Å for H, and at least 2.4 Å for metals) and no surface tensions. The values in a vacuum are on the same structures. There most ions with two or more negative charges don't bind their last electrons, which only the basis holds in. Open shells are unrestricted. Several fillings of the centre's open shell were tried where its levels lie close.", "water": "With outer waters, a water molecule's chemical potential is the step from (H₂O)₁₂ to (H₂O)₁₃, by the means of about 16 searches of each. Without them, it's that of one molecule in the continuum, at 55.34 mol/L.", "properties": "Charges, spins and Wiberg's bond orders are of ωB97M-V's orbitals in SMD, in intrinsic atomic orbitals that are built on the free atoms' Hartree–Fock orbitals. The frontier levels are that calculation's too, where the lowest empty one is often a diffuse state, and the dipole is about the centre of mass.", "tests": "Of 464 species that were searched again with twice the starts, 13 came out over 14 kJ/mol lower with outer waters, which is 2.5 powers of ten in a constant, and 13 as much higher. The largest fall was 25 kJ/mol. Of 925 searches of outer waters on ions that had several, 1 ended over 25 kJ/mol above their middle one, or the lower of two. Such a stray is left out, but wouldn't be noticed in a complex with a ligand, which nearly always has only one. In 189 reactions with no outer waters, ωB97M-V/def2-QZVPPD was 2.9 kJ/mol from the main method on average (4.2% of their free energies' mean size). In 189 reactions with no outer waters, ωB97M-V by Psi4 was 0.9 kJ/mol from the main method on average (1.3% of their free energies' mean size).", "runs": "The runs below include those on rival forms, whose warnings needn't apply to the forms that are used."}, "results": [{"model": "with 12 outer waters", "equation": "[Mo(H₂O)₆]³⁺ + C₅H₇O₂⁻ ⇌ [Mo(C₅H₇O₂)(H₂O)₄]²⁺ + 2 H₂O", "known_error": "Against 553 binding constants that were measured, or follow from measured constants, ωB97M-V's values with 12 outer waters were 2.5 powers of ten off on average (50% of their mean size), with a mean error of +1.8. The other methods' average misses were: PBE0-D3(BJ) 3.3, r²SCAN-D4 2.9, CCSD(T) 2.5 (on 131). Between like-charged cases that differ only in the ion or the ligand, the 2741 changes were off by 67% of their measured mean size, and 92% of the 1754 of a power of ten or more had the right sign. Within one oxidation state, the 2708 changes were off by 67% of their measured mean size, and 92% of the 1736 of a power of ten or more had the right sign. The check of ωB97M-V, whose marks were 2 powers of ten, 50% and 85%, was missed. For the 172 with a ligand that we class, like this one, as binding by two donors, the mean error was +2.3, with a standard deviation of 1.8. For the 51 with this case's charges, the mean error was +0.3, with a standard deviation of 2.1. For the 27 with this ligand, the mean error was +2.8, with a standard deviation of 1.5. Too few have this ion to give an error for those.", "scatter": "Independent searches of one solute's outer waters scatter by about 6 kJ/mol, which here is a standard deviation of about 1.3 in the value.", "log₁₀ K of binding": {"ωB97M-V": 15.1, "PBE0-D3(BJ)": 17.2, "r²SCAN-D4": 16.5}, "agreement": "The 3 methods agree in sign, and span 2.1, or 14% of ωB97M-V's value. They share the structures and the model of the water, whose errors aren't in that spread."}, {"model": "with no outer waters", "equation": "[Mo(H₂O)₆]³⁺ + C₅H₇O₂⁻ ⇌ [Mo(C₅H₇O₂)(H₂O)₄]²⁺ + 2 H₂O", "known_error": "Against 553 binding constants that were measured, or follow from measured constants, ωB97M-V's values with no outer waters were 9.3 powers of ten off on average (185% of their mean size), with a mean error of +9.3. The other methods' average misses were: PBE0-D3(BJ) 10.0, r²SCAN-D4 10.1, LC-ωPBE-D3(BJ) 10.4, CCSD(T) 9.1 (on 188). Between like-charged cases that differ only in the ion or the ligand, the 2741 changes were off by 121% of their measured mean size, and 93% of the 1754 of a power of ten or more had the right sign. Within one oxidation state, the 2708 changes were off by 120% of their measured mean size, and 93% of the 1736 of a power of ten or more had the right sign. The check of ωB97M-V, whose marks were 2 powers of ten, 50% and 85%, was missed. For the 172 with a ligand that we class, like this one, as binding by two donors, the mean error was +9.8, with a standard deviation of 4.6. For the 51 with this case's charges, the mean error was +10.5, with a standard deviation of 5.4. For the 27 with this ligand, the mean error was +10.1, with a standard deviation of 3.0. Too few have this ion to give an error for those.", "log₁₀ K of binding": {"ωB97M-V": 24.6, "PBE0-D3(BJ)": 25.9, "r²SCAN-D4": 26.1, "LC-ωPBE-D3(BJ)": 25.2}, "agreement": "The 4 methods agree in sign, and span 1.5, or 6% of ωB97M-V's value. They share the structures and the model of the water, whose errors aren't in that spread.", "in_another_continuum": {"ωB97M-V in C-PCM": 34.0}}], "free_energy's_parts_kJ_per_mol": {"ωB97M-V energy in a vacuum": -1426.8, "ωB97M-V SMD solvation": 1296.3, "B3LYP-D4 nuclear motion, with spin and symmetry": -9.7, "total with no outer waters": -140.3, "ωB97M-V change to the model with outer waters": 53.9, "total with 12 outer waters": -86.4}, "species": [{"species": "[Mo(H₂O)₆]³⁺", "spin": "quartet", "spins_tried": ["quartet"], "ωB97M-V_⟨S²⟩": 3.757, "coordination_number": 6, "shape": "octahedral", "bonds_to_the_centre": [{"donor": "H₂O", "B3LYP-D4_lengths_Å": [2.133, 2.134, 2.134, 2.136, 2.136, 2.136], "ωB97M-V_bond_orders": [0.38, 0.38, 0.38, 0.38, 0.38, 0.38]}], "ωB97M-V_charges_e": {"Mo": 1.62, "H₂O, on average": 0.23}, "ωB97M-V_spin_on_the_centre": 2.89, "most_positive_proton": {"on": "O", "ωB97M-V_charge_e": 0.454, "B3LYP-D4_bond_length_Å": 0.974}, "ωB97M-V_levels_eV": {"highest filled": -9.803, "lowest empty": 0.199}, "ωB97M-V_dipole_D": 5.13, "ωB97M-V_SMD_solvation_energy_kJ_per_mol": -1944.8, "B3LYP-D4_zero_point_energy_kJ_per_mol": 392.1, "symmetry_number": 24, "searched": {"relaxations by the learned potential": 264, "constitutions ranked by DFT": 4, "forms that DFT began to relax": 4}, "its_clusters_with_outer_waters": [{"hydrogen_bonds_given_to_the_outer_waters": 12, "hydrogen_bonds_taken_from_them": 3, "ωB97M-V_charge_on_them_e": 0.94, "B3LYP-D4_bonds_to_the_centre_Å": {"H₂O": [2.128, 2.128, 2.134, 2.15, 2.156, 2.162]}, "ωB97M-V_chemical_potential_less_that_with_no_outer_waters_kJ_per_mol": -83.3}, {"hydrogen_bonds_given_to_the_outer_waters": 12, "hydrogen_bonds_taken_from_them": 3, "ωB97M-V_charge_on_them_e": 0.89, "B3LYP-D4_bonds_to_the_centre_Å": {"H₂O": [2.122, 2.141, 2.144, 2.147, 2.154, 2.155]}, "ωB97M-V_chemical_potential_less_that_with_no_outer_waters_kJ_per_mol": -73.2}, {"hydrogen_bonds_given_to_the_outer_waters": 12, "hydrogen_bonds_taken_from_them": 3, "ωB97M-V_charge_on_them_e": 0.94, "B3LYP-D4_bonds_to_the_centre_Å": {"H₂O": [2.114, 2.132, 2.141, 2.143, 2.169, 2.171]}, "ωB97M-V_chemical_potential_less_that_with_no_outer_waters_kJ_per_mol": -76.7}]}, {"species": "C₅H₇O₂⁻", "spin": "singlet", "ωB97M-V_most_negative_donor's_charge_e": -0.73, "ωB97M-V_levels_eV": {"highest filled": -7.917, "lowest empty": 1.159}, "ωB97M-V_dipole_D": 3.38, "ωB97M-V_SMD_solvation_energy_kJ_per_mol": -252.1, "B3LYP-D4_zero_point_energy_kJ_per_mol": 285.4, "symmetry_number": 1, "searched": {"relaxations by the learned potential": 176, "constitutions ranked by DFT": 1, "forms that DFT began to relax": 3}, "its_clusters_with_outer_waters": [{"hydrogen_bonds_given_to_the_outer_waters": 0, "hydrogen_bonds_taken_from_them": 6, "ωB97M-V_charge_on_them_e": -0.41, "ωB97M-V_chemical_potential_less_that_with_no_outer_waters_kJ_per_mol": -14.3}, {"hydrogen_bonds_given_to_the_outer_waters": 0, "hydrogen_bonds_taken_from_them": 5, "ωB97M-V_charge_on_them_e": -0.37, "ωB97M-V_chemical_potential_less_that_with_no_outer_waters_kJ_per_mol": -11.1}, {"hydrogen_bonds_given_to_the_outer_waters": 0, "hydrogen_bonds_taken_from_them": 5, "ωB97M-V_charge_on_them_e": -0.37, "ωB97M-V_chemical_potential_less_that_with_no_outer_waters_kJ_per_mol": -7.1}]}, {"species": "[Mo(C₅H₇O₂)(H₂O)₄]²⁺", "spin": "quartet", "spins_tried": ["quartet"], "ωB97M-V_⟨S²⟩": 3.758, "coordination_number": 6, "shape": "octahedral", "opposite_each_other": ["H₂O and H₂O", "H₂O and carbonyl O of C₅H₇O₂", "H₂O and carbonyl O of C₅H₇O₂"], "bonds_to_the_centre": [{"donor": "carbonyl O of C₅H₇O₂", "B3LYP-D4_lengths_Å": [2.034, 2.036], "ωB97M-V_bond_orders": [0.52, 0.51]}, {"donor": "H₂O", "B3LYP-D4_lengths_Å": [2.153, 2.153, 2.179, 2.187], "ωB97M-V_bond_orders": [0.35, 0.35, 0.31, 0.31]}], "ωB97M-V_charges_e": {"Mo": 1.53, "C₅H₇O₂": -0.35, "H₂O, on average": 0.2}, "ωB97M-V_spin_on_the_centre": 2.83, "most_positive_proton": {"on": "O", "ωB97M-V_charge_e": 0.449, "B3LYP-D4_bond_length_Å": 0.974}, "ωB97M-V_levels_eV": {"highest filled": -8.638, "lowest empty": -0.282}, "ωB97M-V_dipole_D": 8.03, "ωB97M-V_SMD_solvation_energy_kJ_per_mol": -839.0, "B3LYP-D4_zero_point_energy_kJ_per_mol": 555.2, "symmetry_number": 2, "searched": {"relaxations by the learned potential": 220, "constitutions ranked by DFT": 15, "forms that DFT began to relax": 7}, "B3LYP-D4_harmonic_wavenumbers_cm⁻¹": "51 64 89 96 100 102 104 113 118 124 128 130 138 145 174 199 207 246 262 296 364 372 394 401 407 425 436 467 469 477 569 608 638 642 666 676 688 696 821 956 970 1026 1032 1037 1045 1215 1305 1348 1359 1366 1420 1420 1433 1436 1556 1559 1583 1583 1585 1590 3036 3036 3110 3110 3165 3165 3227 3711 3715 3725 3726 3784 3787 3798 3800", "B3LYP-D4_atoms_Å": "Mo 0.000 0.000 0.000; C 2.730 3.262 -0.908; C 2.256 1.982 -0.290; O 1.056 1.630 -0.609; C 3.092 1.250 0.568; C 2.766 0.040 1.202; C 3.757 -0.646 2.092; O 1.630 -0.563 1.079; H 2.051 4.079 -0.612; H 3.755 3.511 -0.610; H 2.673 3.178 -2.005; H 4.085 1.655 0.756; H 3.321 -0.761 3.098; H 4.702 -0.095 2.161; H 3.949 -1.661 1.705; O 0.694 -1.173 -1.667; O -1.723 0.598 -1.192; O -0.749 1.055 1.721; O -1.200 -1.722 0.616; H -1.383 -1.821 1.566; H -0.092 1.513 2.275; H -1.856 1.546 -1.369; H 0.273 -1.007 -2.529; H -2.595 0.233 -0.961; H -1.473 1.688 1.574; H -0.918 -2.598 0.301; H 1.654 -1.184 -1.828", "its_clusters_with_outer_waters": [{"hydrogen_bonds_given_to_the_outer_waters": 8, "hydrogen_bonds_taken_from_them": 2, "ωB97M-V_charge_on_them_e": 0.63, "B3LYP-D4_bonds_to_the_centre_Å": {"carbonyl O of C₅H₇O₂": [2.056, 2.074], "H₂O": [2.123, 2.132, 2.132, 2.181]}, "ωB97M-V_chemical_potential_less_that_with_no_outer_waters_kJ_per_mol": -52.7}], "the_first_cluster's_B3LYP-D4_atoms_Å": "Mo 0.000 0.000 0.000; C 2.044 3.672 -1.262; C 1.857 2.344 -0.591; O 0.691 1.806 -0.750; C 2.904 1.767 0.140; C 2.878 0.523 0.802; C 4.088 0.036 1.543; O 1.863 -0.264 0.828; H 1.263 4.369 -0.917; H 3.034 4.100 -1.064; H 1.910 3.550 -2.349; H 3.832 2.334 0.197; H 3.822 -0.119 2.601; H 4.928 0.738 1.475; H 4.390 -0.943 1.138; O 0.653 -0.845 -1.846; O -1.942 0.164 -0.841; O -0.578 1.025 1.778; O -0.772 -1.844 0.871; H -1.673 -1.668 1.270; H -0.219 0.679 2.650; H -2.520 0.963 -0.876; H 0.153 -0.515 -2.651; H -2.381 -0.613 -1.298; H -1.546 1.222 1.881; H -0.918 -2.602 0.236; H 0.836 -1.823 -1.950; O -3.033 -1.940 -1.968; H -3.193 -1.741 -2.918; H -3.899 -2.016 -1.496; O -1.331 -3.730 -0.927; H -1.783 -4.536 -0.633; H -2.007 -3.182 -1.407; O -3.220 1.510 1.756; H -3.649 2.068 2.423; H -3.332 1.970 0.895; O 0.511 0.067 3.976; H -0.059 0.086 4.759; H 0.628 -0.894 3.758; O -0.635 0.249 -3.895; H -0.895 1.122 -3.529; H -1.473 -0.198 -4.144; O 0.823 -2.486 3.073; H 0.262 -2.368 2.274; H 0.388 -3.182 3.588; O -1.142 2.728 -2.566; H -0.439 2.505 -1.909; H -0.841 3.538 -3.004; O -5.081 -2.006 -0.194; H -5.455 -2.874 0.019; H -4.481 -1.792 0.559; O -3.276 2.511 -0.879; H -2.585 2.795 -1.528; H -4.117 2.523 -1.362; O -3.240 -1.270 1.780; H -3.305 -0.286 1.820; H -3.457 -1.581 2.672; O 1.125 -3.448 -2.026; H 0.236 -3.731 -1.701; H 1.183 -3.770 -2.938; O -3.008 -1.144 -4.599; H -3.733 -0.596 -4.941; H -2.870 -1.825 -5.277"}], "run_times": ["a search by a learned potential (OrbMol-v2, with a cheap continuum), with single points by B3LYP-D4 in C-PCM water in PySCF, 3 runs (3 to 19 atoms): 18 to 160 s each on 8 vCPUs (AMD EPYC).", "relaxation of the likeliest forms by B3LYP-D4 in C-PCM water, in PySCF (19 atoms): 290 s on 8 vCPUs (AMD EPYC).", "a search by a learned potential (OrbMol-v2, with a cheap continuum), with single points and forces by B3LYP-D4 in C-PCM water in PySCF (19 atoms): 157 s on 8 vCPUs (AMD EPYC).", "relaxation of the likeliest forms by B3LYP-D4 in C-PCM water, in PySCF, 2 runs (3 to 14 atoms): 17 to 129 s each on 4 vCPUs (AMD EPYC).", "vibrations by B3LYP-D4 in C-PCM water, in PySCF, 2 runs (3 to 14 atoms): 5 to 218 s each on 4 vCPUs (AMD EPYC).", "def2-TZVPD single points in PySCF, in four functionals in SMD water, and in ωB97M-V also in C-PCM and a vacuum, 10 runs (3 to 27 atoms): 11 to 2,092 s each on 4 vCPUs (AMD EPYC, Intel Xeon).", "vibrations by B3LYP-D4 in C-PCM water, in PySCF, 2 runs (19 to 27 atoms): 240 to 1,032 s each on 16 vCPUs (AMD EPYC).", "a search of outer waters by a learned potential (OrbMol-v2, with a cheap continuum), 7 runs (50 to 63 atoms): 555 to 1,334 s each on 32 vCPUs (AMD EPYC, Intel Xeon).", "relaxation with outer waters by B3LYP-D4 in C-PCM water, in PySCF, 9 runs (50 to 55 atoms): 524 to 1,372 s each on 16 vCPUs (AMD EPYC, Intel Xeon).", "a search of outer waters by a learned potential (OrbMol-v2, with a cheap continuum), with a closed-shell stand-in for the centre, 4 runs (55 to 63 atoms): 1,571 to 1,981 s each on 32 vCPUs (AMD EPYC).", "vibrations with outer waters by B3LYP-D4 in C-PCM water, in PySCF, 20 runs (50 to 63 atoms): 952 to 5,500 s each on 32 vCPUs (AMD EPYC, Intel Xeon).", "def2-TZVPD single points in PySCF, in three functionals in SMD water, 6 runs (50 to 55 atoms): 1,127 to 1,323 s each on 16 vCPUs (AMD EPYC).", "a search by a learned potential (OrbMol-v2, with a cheap continuum), with single points and forces by B3LYP-D4 in C-PCM water in PySCF (30 atoms): 1,215 s on 16 vCPUs (AMD EPYC).", "relaxation of the likeliest forms by B3LYP-D4 in C-PCM water, in PySCF (30 atoms): 1,489 s on 16 vCPUs (AMD EPYC).", "relaxation with outer waters by B3LYP-D4 in C-PCM water, in PySCF, 2 runs (63 atoms): 1,157 to 1,589 s each on 32 vCPUs (AMD EPYC, Intel Xeon).", "def2-TZVPD single points in PySCF, in three functionals in SMD water (63 atoms): 2,336 s on 32 vCPUs (AMD EPYC)."]}